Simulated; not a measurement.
{"defect": "Ti in place of Al", "place": "2.3 Å from the electrode's outer plane at interface 1", "stack": "amorphous Al₂O₃ between Mo(110) electrodes with 6.2 more O per nm²", "series": ["Ti in place of the oxide's cation, in a stack of amorphous Al₂O₃ between Mo(110) electrodes with 6.2 more O per nm², by its depth", "Impurities in place of the oxide's cation at interface 1, in a stack of amorphous Al₂O₃ between Mo(110) electrodes with 6.2 more O per nm², by the element", "Ti in place of the oxide's cation at the interface, for amorphous Al₂O₃ between electrodes, by the electrode"], "model": "The clean cell has 259 atoms and an area of 112 Å², with sides of 10.3 and 10.9 Å. It repeats the electrode and the oxide with no vacuum, so it's a shorted capacitor with two interfaces, whose outer planes of metal are 19.3 Å apart. The electrode is 5 atomic planes of bcc Mo(110). It has r²SCAN's lattice. The oxide has 7 O atoms beyond its formula for each interface. So thin a glass lies partly in layers along the electrodes. The learned potential PET-MAD melted the oxide and cooled it over 19 ps to its bulk's density, with springs that kept the electrode whole and the layers from mixing. r²SCAN took one of 3 such stacks, in which less space charge was frozen than in the lowest, tried 14 local disturbances on it (none of the last round lowered it by over 0.06 eV), and relaxed its atoms and period. It is one model, and a real interface has many structures. A barrier comes from a straight line through the oxide's inner potentials, extended towards the metal, though in a glass they can bend. ", "method": "Plane-wave PAW DFT, with waves that fade out about a cutoff of 510 eV and end at 561, a shifted 2×2×1 k-mesh and 0.2 eV of Gaussian smearing, extrapolated to none. The meta-GGA r²SCAN relaxed all the atoms. The screened hybrid HSE06, the meta-GGA LAK and the GGA PBEsol are single points on its structures. Each functional's last run had a search for lower electronic states, and a free spin unless a note says otherwise. A hybrid gives the oxide the widest gap of these, and is the least suited to the metal. The learned potential PET-MAD relaxed 13 starts at this site. r²SCAN relaxed 2 of the resulting forms. Before r²SCAN's lowest form was chosen, another learned potential relaxed 64 distortions of the best so far, and r²SCAN relaxed 3 of the new forms that it gave. The lattice is the clean stack's. Every formation energy includes r²SCAN's step to a 4×4×1 mesh, which is −0.04 eV. The oxide's band edges are its bulk's in the same functional, lined up by the potential at its inner atoms. A glass's lie in the tails of its bands. The cell is neutral, so any charge on the defect comes from the electrodes, whose Fermi level sets it. Every value is for this cell's 8.9 × 10¹³ defects per cm², with no correction to a lone defect. Inside the oxide that density favours smaller charges, lowers a positive defect's levels and raises a negative one's. No value has vibrations or temperature.", "known_errors": "Against 10 measured barriers for electrons, in stacks with stoichiometric interfaces, HSE06 was 1.34 eV off on average (42% of their size), mostly too low. That failed our check, as it did no better between like cases than predicting no change. Against 8 measured barriers for electrons, in stacks with oxidised interfaces, HSE06 was 0.80 eV off on average (25% of their size), mostly too low. That failed our check, as it did no better between like cases than predicting no change. A defect's shift of the barrier had the measured sign in 9 of 9 cases in HSE06, as a median over sites, though 7 of those medians were under 0.1 eV. No formation energy or size of a shift was checked. Where this model's barriers differ from a real gate's, a defect inside the oxide can take another charge there, and its energy differs by about its charge times that. In r²SCAN, doubling the cell's area (at one k-point) lowered the formation energies of charged defects inside the oxide by 0.07 to 0.21 eV in HfO₂ (four cases, averaging 3.5% of their mean size) and by 0.4 to 0.5 eV in SiO₂ (three, 23%). It moved two in amorphous Al₂O₃ by −0.1 and +0.7 eV, the second of which had rebuilt the small cell's glass, and two at an interface by up to 0.06 eV. A harder search, from other random starts, agreed within 0.02 eV in 22 of 23 sampled cases, and lowered one O vacancy in a glass by 1.4 eV (23%). Both used only PET-MAD. Further starts from another learned potential lowered 5 of 50 cases by over 0.1 eV, by a median of 0.4 eV (19%) and up to 4.8, and the method says whether this case had those. No search annealed, so a lower form can still be missed, above all in a glass.", "notes": ["In r²SCAN O150 and O97 have moved in a chain, so in effect one O has left its site, 1.2 Å from the electrode's outer plane at interface 1, for a place 5.0 Å away and 1.3 Å from the electrode's outer plane at interface 1. So the values are of the defect together with that rearrangement.", "In r²SCAN the bonding also changed over 5 Å from the defect (Mo72–O163), which is particular to this model, and the bands' shifts include that dipole.", "The barrier's shift is this form's, and not the defect's in general. In r²SCAN another form, in which no atom has left its site, is 0.18 eV higher, and at this cell's density shifts it by −0.05 eV instead of +0.06."], "conventions": "A formation energy exchanges atoms with hcp Ti and fcc Al. A solid element has its r²SCAN structure and no spin, and a hybrid's energy for a metal is a doubtful zero. Edges and peaks count from the Fermi level, and the near atoms' places from the defect, with z rising through the oxide from interface 1 to 2. The barrier runs from the Fermi level to the oxide's conduction edge. The bands' shift fades towards a far electrode because the two are shorted. The barrier's shift follows that of the bands back to the nearer interface, and a positive one raises the electrode's effective work function. A peak is one in the density of Kohn–Sham states on the oxide's atoms near the defect, between −5 and +2.8 eV, and isn't a charge transition level. An orbital of both spins that lay wholly on those atoms would count as two states.", "the_site_in_the_clean_stack_in_r²SCAN": [{"atom": "Al113", "bonds_angstrom": ["O 1.80", "O 1.83", "O 1.84", "O 1.88", "O 2.05"], "bader_charge": 2.56}], "electron_barrier_of_the_clean_interface_eV": {"HSE06": 1.79, "LAK": 1.5, "r²SCAN": 1.46, "PBEsol": 1.01}, "agreement_of_the_functionals": {"formation_energy": "the same sign in all, with a spread of 0.08 eV, or 26% of its mean size", "shift_of_the_barrier": "the same sign in all, with a spread of 0.11 eV, or 133% of its mean size"}, "relaxed_structure": {"r²SCAN": {"bonds_angstrom": {"Ti260": {"O150": 1.87, "O214": 1.95, "O227": 1.97, "O251": 2.0, "Mo71": 3.02, "Mo80": 3.37}}, "new_bonds_between_host_atoms_angstrom": {"Mo67–O97": 2.18, "Mo77–O97": 2.07, "Mo78–O97": 2.07, "Al142–O150": 1.87, "O150–Al217": 1.83}, "broken_bonds_angstrom": {"Mo70–O150": 4.73, "Mo71–O150": 4.57, "Mo71–O247": 2.9, "Mo72–O163": 2.84, "Mo75–O150": 6.47, "Mo80–O165": 3.17, "O97–Al142": 2.63, "O97–Al217": 3.4}, "largest_move_of_a_host_atom_angstrom": {"within 5 Å": 4.03, "beyond": 0.34}, "near_atoms_angstrom": {"Ti260": [0.0, 0.0, 0.0], "O150": [0.1, 1.62, 0.93], "O214": [0.59, -1.23, 1.4], "O227": [-1.72, -0.57, 0.77], "O251": [1.71, -0.19, -1.01], "Mo67": [0.89, 1.13, -2.38], "Al222": [-1.04, -1.82, 2.08], "Mo71": [-1.46, -1.07, -2.41], "Mo70": [1.06, -1.62, -2.37], "Al225": [-3.06, 0.54, 0.61], "O168": [2.75, 0.6, 1.45], "Al226": [2.21, -0.96, 2.1], "Al142": [1.76, 2.18, 1.57], "O97": [1.7, 2.63, -1.02], "Mo80": [-1.7, 1.64, -2.4], "O247": [-3.23, 0.83, -1.13], "Al217": [-0.64, 3.23, 1.38]}}}, "other_minima_without_the_electronic_search": {"r²SCAN": [{"eV_higher": 0.18, "bonded_to": "five O"}, {"eV_higher": 0.4, "bonded_to": "five O"}, {"eV_higher": 0.98, "bonded_to": "five O"}]}, "electrons": {"HSE06": {"oxide_edges_nearest_the_defect_in_the_clean_stack_eV": {"valence": -3.65, "conduction": 1.79}, "those_edges_as_the_layer_of_defects_shifts_them_eV": {"valence": -3.47, "conduction": 1.97}, "peaks_that_it_adds_in_that_gap": "none found", "bader_electrons_gained_by_the_electrode": 0.23, "bader_charges": {"Ti260": 1.97, "O150": -1.53, "O214": -1.58, "O227": -1.58, "O251": -1.22, "Mo71": -0.06, "Mo80": 0.2}, "their_changes_from_the_clean_stack": {"O150": -0.23, "O214": 0.13, "O227": 0.13, "O251": 0.15, "Mo71": -0.5, "Mo80": -0.04}, "spin_on_the_near_atoms_muB": 0.59, "shift_of_the_oxide's_bands_eV_by_distance_from_that_interface": {"4 Å": 0.18, "7 Å": 0.11, "10 Å": 0.1, "13 Å": 0.07, "16 Å": 0.04}}, "LAK": {"oxide_edges_nearest_the_defect_in_the_clean_stack_eV": {"valence": -2.98, "conduction": 1.5}, "those_edges_as_the_layer_of_defects_shifts_them_eV": {"valence": -2.86, "conduction": 1.62}, "peaks_that_it_adds_in_that_gap": [{"eV": 1.46, "state": "empty", "states_on_the_near_atoms": 2.8, "mostly_on": ["Ti260"]}], "bader_electrons_gained_by_the_electrode": 0.26, "bader_charges": {"Ti260": 1.99, "O150": -1.53, "O214": -1.58, "O227": -1.58, "O251": -1.23, "Mo71": -0.08, "Mo80": 0.19}, "their_changes_from_the_clean_stack": {"O150": -0.21, "O214": 0.14, "O227": 0.14, "O251": 0.15, "Mo71": -0.51, "Mo80": -0.02}, "spin_on_the_near_atoms_muB": 0.0, "shift_of_the_oxide's_bands_eV_by_distance_from_that_interface": {"4 Å": 0.11, "7 Å": 0.03, "10 Å": 0.04, "13 Å": 0.03, "16 Å": 0.02}}, "r²SCAN": {"oxide_edges_nearest_the_defect_in_the_clean_stack_eV": {"valence": -2.92, "conduction": 1.46}, "those_edges_as_the_layer_of_defects_shifts_them_eV": {"valence": -2.79, "conduction": 1.58}, "peaks_that_it_adds_in_that_gap": [{"eV": 1.39, "state": "empty", "states_on_the_near_atoms": 2.8, "mostly_on": ["Ti260"]}], "bader_electrons_gained_by_the_electrode": 0.25, "bader_charges": {"Ti260": 1.94, "O150": -1.52, "O214": -1.56, "O227": -1.57, "O251": -1.2, "Mo71": -0.07, "Mo80": 0.2}, "their_changes_from_the_clean_stack": {"O150": -0.23, "O214": 0.15, "O227": 0.15, "Mo71": -0.5, "Mo80": -0.04}, "spin_on_the_near_atoms_muB": 0.0, "shift_of_the_oxide's_bands_eV_by_distance_from_that_interface": {"4 Å": 0.12, "7 Å": 0.04, "10 Å": 0.05, "13 Å": 0.04, "16 Å": 0.03}}, "PBEsol": {"oxide_edges_nearest_the_defect_in_the_clean_stack_eV": {"valence": -2.6, "conduction": 1.01}, "those_edges_as_the_layer_of_defects_shifts_them_eV": {"valence": -2.49, "conduction": 1.13}, "peaks_that_it_adds_in_that_gap": "none found", "bader_electrons_gained_by_the_electrode": 0.25, "bader_charges": {"Ti260": 1.84, "O150": -1.47, "O214": -1.52, "O227": -1.52, "O251": -1.14, "Mo71": -0.05, "Mo80": 0.2}, "their_changes_from_the_clean_stack": {"O150": -0.23, "O227": 0.15, "Mo71": -0.47, "Mo80": -0.06}, "spin_on_the_near_atoms_muB": 0.0, "shift_of_the_oxide's_bands_eV_by_distance_from_that_interface": {"4 Å": 0.1, "7 Å": 0.04, "10 Å": 0.04, "13 Å": 0.03, "16 Å": 0.02}}}, "run_times": ["search of the defect's forms with the learned potential PET-MAD (259 atoms): 202 s on 16 vCPUs (AMD EPYC).", "relaxation with r²SCAN, 7 runs (259 atoms): 69 to 464 s each on 16 vCPUs (AMD EPYC, Intel Xeon).", "single point with r²SCAN, 4 runs (259 atoms): 315 to 1,039 s each on 16 vCPUs (AMD EPYC, Intel Xeon).", "relaxations with a learned potential, and not DFT (259 atoms): 17 s on one shared H100.", "single point with HSE06, 2 runs (259 atoms): 155 to 177 s each on one H200.", "single point with LAK, 2 runs (259 atoms): 894 to 1,256 s each on 16 vCPUs (AMD EPYC).", "single point with PBEsol, 2 runs (259 atoms): 379 to 544 s each on 16 vCPUs (AMD EPYC, Intel Xeon)."]}